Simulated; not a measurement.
{"formula": "BaLaRh4", "space_group": "F-43m", "property": "surface energy and work function", "of": {"face": "(1 1 1)", "terminations": ["half a plane of Rh, with Ba at 0.56 Å beneath it as cut", "half a plane of Rh, with La at 0.55 Å beneath it as cut"]}, "method": {"name": "r²SCAN on a slab", "program": "dft", "known_error": "In our r²SCAN tests, work functions were 0.2 eV too low on average and up to 0.7 (37 faces of 16 crystals), and five elements' mean surface energies within 21% of measurement; compounds' are untested."}, "notes": ["The surface stress is rough: in our test on one face of a metal, it went from 0.8 to 1.9 N/m with the mesh and the thickness.", "The cut leaves half of one plane on each side, and a face that ends in a whole plane can have very different values.", "The cut breaks 17.3 Ba–Rh (3.21 Å), 17.3 La–Rh (3.21 Å), 11.6 Ba–La (3.35 Å) and 11.6 Rh–Rh (2.73 to 2.74 Å) bonds per nm², for the two new faces together.", "The slab's two sides differ, so its energy and stress are their means, and any pair of numbers is in the order of the terminations.", "The slab is bare and stoichiometric. A learned potential (PET-OMat) chose its cut and starting positions, from which r²SCAN relaxed it, with its middle held. A reconstruction may have been missed, and no other thickness was tried."], "structure": {"cell": {"a": 7.741}, "sites": [["Ba", "4a", 0, 0, 0], ["La", "4c", 0.25, 0.25, 0.25], ["Rh", "16e", 0.6247, 0.6247, 0.6247]], "relaxed_in": "r²SCAN", "starting_structure": "a calculated one from the Alexandria database", "slab": {"atoms": 36, "thickness_A": 13.4, "surface_cell": {"a": 5.47, "b": 9.48, "gamma": 90.0}}}, "values": {"mean_surface_energy_J_per_m2": 1.2, "work_function_eV": [2.05, 2.62], "mean_tensile_surface_stress_averaged_over_directions_N_per_m": 2.7, "outer_atoms_move_out_from_slab_middle_A": [{"Rh": -0.29}, {"Rh": -0.15}]}, "ground_state": {"method": "r²SCAN", "program": "dft", "energy_above_hull_meV_per_atom": 21, "magnetic_order": "none"}, "notes_on_the_results": {"notes": ["Another cut of this face gives 1.2 J/m², as the mean of its two sides."]}, "run_times": {"this_property": ["The learned potential PET-OMat, first guess at the structure, which DFT may not use (6 atoms): 9 s on 4 vCPUs (AMD EPYC).", "The learned potential PET-OMat, screening and relaxations of candidate slabs, 3 runs (at most 112 atoms): from 40 s (1 face) to 2.7 min (7 faces) on 16 vCPUs, summing to 4.7 min.", "r²SCAN relaxation in a fixed cell, 4 runs (cell with vacuum): from 17 s (18 atoms, 49 k-points, 5 steps) to 2.4 min (36 atoms, 28 k-points, 11 steps) on 16 vCPUs, summing to 5.9 min.", "r²SCAN relaxation in a fixed cell (48 atoms, 25 k-points, cell with vacuum, 6 steps): 2.3 min on 4 vCPUs (AMD EPYC 9R45).", "r²SCAN single point, 6 runs: from 17 s (18 atoms, 100 k-points, cell with vacuum) to 1.7 min (12 atoms, 900 k-points) on 16 vCPUs, summing to 6.8 min.", "r²SCAN single point, 3 runs: from 89 s (6 atoms, 1,500 k-points) to 3.1 min (12 atoms, 833 k-points) on 4 vCPUs (Intel Xeon), summing to 6.8 min.", "Together these used 5.2 vCPU-hours.", "These runs were for 5 cuts of its faces together."]}}